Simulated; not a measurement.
{"formula": "HfZr3Fe8", "space_group": "R3m", "property": "orbital make-up of the electronic states", "method": {"name": "r²SCAN, with Löwdin's projections of the states", "program": "our DFT code", "known_error": "In our tests on 61 crystals, our DFT code and VASP agreed within 0.05 eV on a centre and 1 point on a share nine times in ten, but another choice of orbitals often changes a share by 10 to 60% of itself, and typically moves a centre by 0.1 eV, or by 0.3 for an early metal's d and 0.7 for a metal's p."}, "notes": ["Our DFT code projects the states on free atoms' orbitals, made orthogonal by Löwdin's method, and our own script averages over energy, so counts and shares are approximate.", "A shell's centre is the mean energy of the middle 80% of its filled states, over all its element's atoms, and its marks are the means around their 10% and 90% points. Its count includes its share of the bonds, so a formally empty shell has one too.", "Energies are from the Fermi level, and states are counted down to −12 eV, or −17 for Hf 5d and Zr 4d. A shell may have gaps between its marks, so its centre is a mean and needn't be a level. Weight in a distant band can pull a mark far out, and the centre too.", "Densities of states are of both spins, and are converged to about 5%, except beside narrow peaks and in dips. Those at the Fermi level are averaged over about 0.1 eV, so beside a steep edge they take in its tail.", "The rest of the states lies in shells that aren't named, such as most elements' outer s, or in no orbital, as between the atoms. Most metals' empty p shells aren't projected on, so their neighbours' counts and shares take in part of that weight.", "These states are calculated without spin–orbit coupling, which would split Hf 5d.", "The remaining notes are on the crystal's structure and ground state.", "r²SCAN puts the magnetic metals Cr, Fe and Co too low in energy beside many of their compounds, so one that has been made can seem unstable, most of all where that element is among its competing phases.", "r²SCAN can give a metal moments that are too large, or that the real one lacks, and can choose the wrong order."], "structure": {"cell": {"a": 5.008, "c": 24.537}, "sites": [["Hf", "3a", 0, 0, 0], ["Zr", "3a", 0, 0, 0.1247], ["Zr", "3a", 0, 0, 0.4999], ["Zr", "3a", 0, 0, 0.6252], ["Fe", "3a", 0, 0, 0.3126], ["Fe", "3a", 0, 0, 0.8124], ["Fe", "9b", 0.1664, 0.8336, 0.8962], ["Fe", "9b", 0.1667, 0.8333, 0.3954]], "relaxed_in": "r²SCAN", "starting_structure": "a guess, made by putting other elements into another crystal's structure, and relaxing or resizing it with learned potentials"}, "values": {"filled_shells": {"Hf 5d": {"electrons_per_atom": 3.1, "centre_eV": -2.38, "lower_mark_eV": -4.5, "upper_mark_eV": -0.8}, "Zr 4d": {"electrons_per_atom": 3.2, "centre_eV": -2.34, "lower_mark_eV": -4.5, "upper_mark_eV": -0.8}, "Fe 3d": {"electrons_per_atom": 6.7, "centre_eV": -2.56, "lower_mark_eV": -4.2, "upper_mark_eV": -1.0}}, "states_at_the_fermi_level_per_eV_per_atom": 0.55, "mean_states_per_eV_per_atom_in_ranges_from_the_fermi_level": {"−1.5 to 0 eV": 1.11, "−0.3 to 0 eV": 0.54, "0 to 0.3 eV": 0.55, "0 to 1.5 eV": 1.09}, "shares_at_the_fermi_level_percent": {"Fe 3d": 49, "Zr 4d": 23, "Hf 5d": 7, "the rest": 21}, "states_at_the_fermi_level_per_eV_per_atom_of_its_element": {"Hf 5d": 0.47, "Zr 4d": 0.51, "Fe 3d": 0.41}}, "ground_state": {"method": "r²SCAN", "program": "our DFT code", "energy_above_hull_meV_per_atom": 1, "magnetic_order": "ferrimagnetic"}, "notes_on_the_results": {"notes": ["Within 1.5 eV of the Fermi level the density of states, per eV and atom and averaged over about 0.1 eV, is highest (2.10) at −1.15 eV. It stays above half of that from −1.98 to −0.78 eV, which reaches beyond those 1.5 eV. Within 1.5 eV of the Fermi level it is lowest (0.22) at −0.50 eV."]}, "run_times": {"this_property": ["Our DFT code, r²SCAN single point with density of states (12 atoms, 8×8×8 k-mesh, 15×15×15 k-mesh for the density of states, spin-polarised): 2.7 min on 16 vCPUs (AMD EPYC)."]}}